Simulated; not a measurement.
{"material": "amorphous Nb₂O₅", "defect": "Ru in place of Nb", "method": "These results are calculated by density functional theory, in the hybrid HSE06 unless a key names another functional. The film is modelled by 6 periodic cells, with no surface, which were chosen from 8 for a low energy and a wide gap. First the learned potential PET-MAD-S 1.6 quenched them from the melt at about 60 K/ps, with springs to keep hot anions from pairing. r²SCAN then aged each by keeping whichever of over 100 local disturbances lowered it, and r²SCAN+rVV10 relaxed it to zero stress. Plain r²SCAN then relaxed its atoms once more. Each site is a random Nb atom of a cell. The film only relaxes about the defect, and isn't melted or annealed with it, so an impurity that was there during growth may be bonded otherwise. Our plane-wave PAW DFT code relaxed each charge at fixed volume and spin, first in r²SCAN (500 eV) from distorted starts and from the neighbouring charges' structures, and then in HSE06 (450 eV) from the best of those, at Γ. Spin–orbit coupling and zero-point motion are left out. Charged cells have Kumagai and Oba's correction, and vertical levels that of Gake et al., both in our own code, with the film's dielectric constants from perturbation theory in r²SCAN, at Γ in one to three of its cells.", "known_error": "In our tests, mostly on vacancies, H and main-group guests in oxides and nitrides, a site's thermodynamic level in HSE06 moved by 0.05 eV in VASP at the same structures (root mean square), by 0.2 in a cell four times as large, and by 0.2 with 60% more starts, which moved a mean of six sites by 0.1. Most hardly moved, and a few by 1 eV or more. Those starts moved HSE06's vertical levels by 0.4 eV, and formation energies in both HSE06 and r²SCAN by 0.2, apart from two sites in Si₃N₄. Where we compared them, HSE06's gaps of such cells lay from about 1.5 eV under measured ones (SiO₂ and AlN) to about 1 over (Nb₂O₅), so whether a level near an edge is in a real film's gap isn't settled.", "check_against_measurements": "In HSE06, eleven vertical levels in amorphous oxides were 0.9 eV from measured absorption, photoemission and detrapping energies (root mean square), which misses our bar of 0.6, though an absorption also has the attraction that these leave out. The error in a change was 1.2 eV, against 2.1 for predicting none. HSE06's thermodynamic levels in two silicate glasses failed against redox potentials in melts: under 80% of pairs were in order, and changes were worse than predicting none. A melt compensates each charge and these cells don't, and the errors follow the defect's charge, by about 1 eV for each unit.", "warnings": ["Some of these results are doubtful; see the notes after them."], "definitions": "A level is the Fermi level at which two relaxed charges are equal in energy, whatever barrier lies between them. A vertical level keeps the atoms of its first charge, and has no attraction between electron and hole. Each method's edges are its own highest filled and lowest empty levels of the same cell with nothing added. They can be tail states, and they and the film's own traps can lie on the miscoordinated atoms that a fast quench leaves. U is the level at which a charge gains an electron less that at which it loses one. It is given only at sites where every carrier is on or beside the defect, and the spin on the Ru changes in both steps with no bond between anions made or broken, so its mean needn't be the difference of the mean levels. A carrier counts as spread if under about half of it lies in a sphere of 15 atoms' volume. So small a cell can't hold a shallow, hydrogen-like state. A state with no unpaired electron is spin-restricted. Each method has its own state of each charge, which is the lowest that it found, except that one with a spread carrier has to be 0.7 eV lower to count, and one with a carrier trapped elsewhere 0.5 eV. Charges that weren't tried can be lower, as the film itself can trap further carriers. A bond is any contact within 0.45 Å of the covalent radii's sum that no third atom bridges at over 80°. Formation energies have the Fermi level at the method's own valence edge, and exchange atoms with hcp Ru and bcc Nb. They leave out what the glass itself gained, where undoing the defect shows a gain. If the Ru held all the change, its formal valence would be the charge plus 5. An atom's spin or share is that in its Voronoi cell.", "charges_tried": ["+1", "0", "−1", "−2", "−3"], "site": "1 of 6", "place_angstrom": [4.84, 9.69, 11.32], "bonds_of_the_Nb_that_was_there_in_r2scan": "O at 1.82, O at 1.88, O at 1.90, O at 1.96, O at 2.33, O at 2.38, O at 2.40 Å", "the_host_cells_atoms_by_number_of_bonds_in_r2scan": {"Nb": {"5": 5, "6": 20, "7": 5}, "O": {"2": 46, "3": 28, "4": 1}}, "structure_before_relaxing_made_from_the_r2scan_host": {"lattice_angstrom": [[11.512, -0.015, 0.574], [-0.01, 10.748, 0.64], [0.573, 0.649, 11.351]], "positions_angstrom": {"Nb1": [6.66, 9.51, 2.52], "Nb2": [5.42, 9.87, 7.7], "Nb3": [1.35, 2.4, 8.86], "Nb4": [9.35, 10.82, 0.12], "Nb5": [4.85, 7.41, 5.69], "Nb6": [8.28, 1.23, 5.79], "Nb7": [1.37, 9.52, 9.82], "Nb8": [2.93, 7.28, 12.13], "Nb9": [1.31, 6.14, 6.34], "Nb10": [6.07, 6.37, 10.17], "Nb11": [9.18, 4.32, 4.48], "Nb12": [0.21, 3.39, 5.44], "Nb13": [8.45, 7.42, 4.72], "Nb14": [11.64, 7.8, 3.93], "Nb15": [4.45, 2.54, 7.27], "Nb16": [7.38, 2.85, 9.11], "Nb17": [4.88, 6.33, 2.7], "Nb18": [8.22, 8.67, 9.58], "Nb19": [0.41, 5.66, 10.1], "Nb20": [8.89, 1.68, 2.22], "Nb21": [4.58, 11.41, 5.07], "Nb22": [0.83, 11.32, 3.8], "Nb23": [3.16, 1.67, 0.41], "Nb24": [9.33, 5.88, 8.01], "Nb25": [3.36, 6.82, 8.75], "Nb26": [10.09, 7.29, 0.98], "Nb27": [10.92, 9.35, 7.28], "Nb28": [5.66, 3.29, 1.01], "Nb29": [5.6, 3.68, 4.57], "O30": [0.55, 2.57, 7.08], "O31": [9.12, 7.92, 11.44], "O32": [4.17, 7.73, 4.01], "O33": [11.04, 6.0, 12.29], "O34": [8.21, 5.82, 3.73], "O35": [5.47, 10.42, 3.51], "O36": [7.19, 9.56, 8.24], "O37": [9.99, 12.15, 1.37], "O38": [10.49, 0.82, -1.7], "O39": [3.96, 7.71, 1.37], "O40": [9.75, 2.8, 5.75], "O41": [4.13, 2.53, 5.24], "O42": [11.93, 7.79, 10.79], "O43": [4.77, 5.55, 8.98], "O44": [2.79, 2.76, 10.28], "O45": [1.93, 0.61, 9.08], "O46": [2.37, 6.08, 10.71], "O47": [7.7, 6.59, 9.14], "O48": [9.35, 10.58, 6.9], "O49": [2.84, 3.19, 7.82], "O50": [5.41, 2.15, 3.33], "O51": [1.75, 4.51, 5.46], "O52": [2.94, 11.13, 4.53], "O53": [3.98, 11.17, 11.95], "O54": [4.82, 10.13, 9.47], "O55": [0.87, 9.41, 3.04], "O56": [3.27, 6.6, 6.67], "O57": [9.48, 3.37, 2.92], "O58": [10.19, 8.12, 5.31], "O59": [9.85, 7.58, 2.89], "O60": [4.17, 11.39, 7.31], "O61": [8.54, 4.27, 8.42], "O62": [0.89, 2.18, 4.26], "O63": [4.3, 7.54, 10.4], "O64": [8.35, 1.92, 10.3], "O65": [7.4, 3.32, 4.95], "O66": [10.93, 4.8, 4.67], "O67": [11.14, 9.9, 11.85], "O68": [8.16, 10.55, 1.92], "O69": [0.44, 10.28, 5.51], "O70": [10.45, 5.92, 9.6], "O71": [6.74, 7.34, 5.71], "O72": [7.89, 1.93, 7.56], "O73": [4.99, 5.6, 4.65], "O74": [9.43, 8.01, 8.16], "O75": [6.58, 8.27, 10.51], "O76": [-0.81, 0.88, 2.57], "O77": [0.7, 6.99, 1.65], "O78": [1.66, 5.92, 8.36], "O79": [6.46, 0.56, 5.78], "O80": [6.72, 4.38, 10.44], "O81": [8.93, 10.21, 10.26], "O82": [5.55, 2.26, 8.82], "O83": [5.95, 6.1, 12.02], "O84": [4.77, 9.42, 5.85], "O85": [6.32, 7.53, 2.49], "O86": [0.52, 3.81, 9.87], "O87": [3.72, 3.36, 1.14], "O88": [3.06, 5.69, 2.24], "O89": [11.55, 9.89, 8.91], "O90": [4.96, 7.95, 7.81], "O91": [5.75, 4.5, 2.75], "O92": [1.84, 1.26, 1.68], "O93": [11.93, 7.75, 7.34], "O94": [2.58, 9.11, 11.28], "O95": [8.25, 1.01, 3.88], "O96": [8.87, 5.9, 6.17], "O97": [5.19, 1.59, 0.39], "O98": [5.5, 3.93, 6.63], "O99": [2.48, 8.59, 8.67], "O100": [11.13, 5.18, 7.26], "O101": [6.44, 10.24, 12.13], "O102": [7.82, 9.0, 4.05], "O103": [1.27, 6.96, 4.52], "O104": [7.43, 2.61, 1.48], "Ru105": [4.84, 9.69, 11.32]}}, "gap_in_hse06_ev": 4.23, "gap_in_r2scan_ev": 3.12, "levels": [{"charges": "+1/0", "above_valence_edge_in_hse06_ev": 2.21, "below_conduction_edge_in_hse06_ev": 2.02, "above_valence_edge_in_r2scan_ev": 1.62}, {"charges": "0/−1", "above_valence_edge_in_hse06_ev": 2.45, "below_conduction_edge_in_hse06_ev": 1.78, "above_valence_edge_in_r2scan_ev": 1.95}, {"charges": "−1/−2", "above_valence_edge_in_hse06_ev": 3.09, "below_conduction_edge_in_hse06_ev": 1.14, "above_valence_edge_in_r2scan_ev": 2.48}, {"charges": "−2/−3", "above_valence_edge_in_hse06_ev": 3.75, "below_conduction_edge_in_hse06_ev": 0.48, "above_valence_edge_in_r2scan_ev": 2.85}], "vertical_levels": [{"from_charge": "+1", "to_charge": "0", "above_valence_edge_in_hse06_ev": 3.12, "below_conduction_edge_in_hse06_ev": 1.11}, {"from_charge": "0", "to_charge": "+1", "above_valence_edge_in_hse06_ev": 1.27, "below_conduction_edge_in_hse06_ev": 2.97}, {"from_charge": "0", "to_charge": "−1", "above_valence_edge_in_hse06_ev": 3.84, "below_conduction_edge_in_hse06_ev": 0.39}, {"from_charge": "−1", "to_charge": "0", "above_valence_edge_in_hse06_ev": 1.61, "below_conduction_edge_in_hse06_ev": 2.62}, {"from_charge": "−1", "to_charge": "−2", "above_valence_edge_in_hse06_ev": 4.0, "below_conduction_edge_in_hse06_ev": 0.24}, {"from_charge": "−2", "to_charge": "−1", "above_valence_edge_in_hse06_ev": 2.39, "below_conduction_edge_in_hse06_ev": 1.84}, {"from_charge": "−3", "to_charge": "−2", "above_valence_edge_in_hse06_ev": 2.94, "below_conduction_edge_in_hse06_ev": 1.29}], "u_by_charge_in_hse06_ev": {"0": 0.24, "−1": 0.64, "−2": 0.66}, "states_in_hse06": [{"charge": "+1", "unpaired_electrons": 2, "carriers": "on or beside the defect", "lowest_of_the_charges_tried_at_fermi_levels": "below 2.21 eV", "formation_energy_in_r2scan_ev": 5.95, "correction_included_in_hse06_ev": -0.02, "bonds_of_the_added_Ru": "O at 1.72, O at 1.72, O at 1.81, O at 1.85, O at 2.04 Å", "atoms_with_most_spin": [{"atom": "Ru105", "spin": 1.15}, {"atom": "O54", "spin": 0.28, "from_the_added_atom_angstrom": 1.7, "bonds": "Ru at 1.72, Nb at 2.26 Å"}, {"atom": "O53", "spin": 0.22, "from_the_added_atom_angstrom": 1.7, "bonds": "Ru at 1.72, Nb at 2.09 Å"}, {"atom": "O101", "spin": 0.19, "from_the_added_atom_angstrom": 1.9, "bonds": "Ru at 1.85, Nb at 1.90 Å"}], "other_minima": [{"uncorrected_energy_over_this_in_hse06_ev": 0.25, "unpaired_electrons": 0}], "unpaired_electrons_tried_in_either_method": [0, 2], "starts": {"HSE06": 2, "r²SCAN": 12}, "largest_force_ev_per_angstrom": 0.04, "relaxed_positions_of_atoms_that_moved_over_0.15_angstrom": {"Nb1": [6.64, 9.3, 2.29], "Nb5": [4.92, 7.49, 5.54], "Nb10": [6.14, 6.2, 10.13], "Nb11": [9.2, 4.38, 4.64], "Nb17": [5.01, 6.29, 2.55], "Nb20": [8.93, 1.86, 2.34], "Nb21": [4.75, 11.35, 4.73], "Nb23": [3.06, 1.85, 0.49], "Nb25": [3.55, 6.94, 8.54], "O32": [4.63, 7.92, 3.77], "O33": [10.9, 5.99, 12.22], "O35": [5.67, 10.56, 3.3], "O36": [7.09, 9.64, 8.39], "O37": [9.77, 11.97, 1.47], "O39": [4.0, 7.71, 1.18], "O41": [4.47, 2.25, 5.3], "O42": [12.12, 7.72, 10.92], "O43": [5.06, 5.67, 8.68], "O46": [2.1, 5.71, 11.26], "O47": [7.83, 6.48, 9.18], "O50": [5.25, 2.34, 3.13], "O52": [3.06, 11.11, 4.37], "O53": [3.73, 11.18, 12.22], "O54": [4.8, 10.0, 9.79], "O56": [3.3, 6.73, 6.43], "O57": [9.44, 3.51, 2.95], "O60": [4.31, 11.42, 7.85], "O61": [8.73, 4.22, 8.5], "O62": [0.96, 2.11, 4.41], "O63": [4.04, 7.07, 10.36], "O68": [8.17, 9.98, 1.64], "O70": [10.62, 6.06, 9.51], "O73": [4.94, 5.67, 4.5], "O75": [6.56, 8.04, 10.44], "O76": [-0.78, 1.0, 2.67], "O78": [1.91, 5.98, 8.39], "O82": [5.61, 2.56, 8.82], "O83": [5.89, 5.94, 12.01], "O85": [6.47, 7.37, 2.09], "O88": [3.13, 5.85, 2.25], "O90": [4.93, 8.1, 7.67], "O91": [5.94, 4.55, 2.74], "O92": [1.74, 1.4, 1.72], "O97": [5.01, 1.63, 0.4], "O98": [5.31, 4.12, 6.49], "O101": [6.22, 10.27, 12.06], "O102": [7.64, 8.84, 4.0], "Ru105": [4.51, 9.84, 11.48]}}, {"charge": "0", "unpaired_electrons": 1, "carriers": "on or beside the defect", "lowest_of_the_charges_tried_at_fermi_levels": "above 2.21 eV and below 2.45 eV", "formation_energy_in_r2scan_ev": 7.58, "bonds_of_the_added_Ru": "O at 1.72, O at 1.79, O at 1.84, O at 1.93, O at 2.06 Å", "atoms_with_most_spin": [{"atom": "Ru105", "spin": 0.62}, {"atom": "O54", "spin": 0.25, "from_the_added_atom_angstrom": 1.7, "bonds": "Ru at 1.72, Nb at 2.15 Å"}], "other_minima": [{"uncorrected_energy_over_this_in_hse06_ev": 0.03, "unpaired_electrons": 3}], "unpaired_electrons_tried_in_either_method": [1, 3], "starts": {"HSE06": 4, "r²SCAN": 12}, "largest_force_ev_per_angstrom": 0.029, "relaxed_positions_of_atoms_that_moved_over_0.15_angstrom": {"Nb1": [6.65, 9.44, 2.3], "Nb5": [4.9, 7.5, 5.53], "Nb10": [6.13, 6.21, 10.13], "Nb17": [5.03, 6.33, 2.54], "Nb21": [4.72, 11.37, 4.81], "Nb25": [3.56, 6.94, 8.53], "O32": [4.52, 7.92, 3.81], "O35": [5.62, 10.55, 3.36], "O36": [7.11, 9.64, 8.38], "O39": [4.01, 7.68, 1.18], "O41": [4.43, 2.3, 5.29], "O42": [12.09, 7.74, 10.91], "O43": [5.05, 5.66, 8.67], "O46": [2.11, 5.74, 11.23], "O50": [5.26, 2.33, 3.14], "O53": [3.76, 11.15, 12.28], "O54": [4.86, 10.02, 9.74], "O56": [3.3, 6.72, 6.44], "O60": [4.27, 11.45, 7.82], "O61": [8.71, 4.25, 8.49], "O63": [4.06, 7.08, 10.35], "O68": [8.2, 10.35, 1.83], "O70": [10.63, 6.05, 9.51], "O73": [4.96, 5.68, 4.49], "O75": [6.56, 8.06, 10.47], "O78": [1.9, 5.99, 8.39], "O82": [5.6, 2.56, 8.8], "O83": [5.85, 5.96, 12.01], "O85": [6.46, 7.44, 2.21], "O88": [3.11, 5.83, 2.26], "O90": [4.94, 8.1, 7.69], "O91": [5.95, 4.56, 2.72], "O92": [1.73, 1.4, 1.74], "O98": [5.32, 4.12, 6.49], "O101": [6.3, 10.28, 12.12], "O102": [7.7, 8.87, 4.0], "O104": [7.36, 2.45, 1.49], "Ru105": [4.56, 9.8, 11.43]}}, {"charge": "−1", "unpaired_electrons": 2, "carriers": "on or beside the defect", "lowest_of_the_charges_tried_at_fermi_levels": "above 2.45 eV and below 3.09 eV", "formation_energy_in_r2scan_ev": 9.52, "correction_included_in_hse06_ev": 0.05, "bonds_of_the_added_Ru": "O at 1.79, O at 1.94, O at 1.96, O at 1.97, O at 2.07, O at 2.26 Å", "atoms_with_most_spin": [{"atom": "Ru105", "spin": 1.41}, {"atom": "O53", "spin": 0.27, "from_the_added_atom_angstrom": 1.8, "bonds": "Ru at 1.79, Nb at 1.94 Å"}], "other_minima": [{"uncorrected_energy_over_this_in_hse06_ev": 0.29, "unpaired_electrons": 0}, {"uncorrected_energy_over_this_in_hse06_ev": 0.64, "unpaired_electrons": 4}], "unpaired_electrons_tried_in_either_method": [0, 2, 4], "starts": {"HSE06": 5, "r²SCAN": 19}, "largest_force_ev_per_angstrom": 0.014, "relaxed_positions_of_atoms_that_moved_over_0.15_angstrom": {"Nb1": [6.54, 9.53, 2.36], "O39": [3.79, 7.75, 1.5], "O53": [3.92, 11.11, 12.09], "O101": [6.29, 10.16, 12.11], "O102": [7.79, 8.89, 3.88], "Ru105": [4.57, 9.61, 11.35]}}, {"charge": "−2", "unpaired_electrons": 1, "carriers": "on or beside the defect", "lowest_of_the_charges_tried_at_fermi_levels": "above 3.09 eV and below 3.75 eV", "formation_energy_in_r2scan_ev": 12.0, "correction_included_in_hse06_ev": 0.17, "bonds_of_the_added_Ru": "O at 1.92, O at 1.94, O at 1.94, O at 1.99, O at 2.22, O at 2.23 Å", "atoms_with_most_spin": [{"atom": "Ru105", "spin": 0.77}], "other_minima": [{"uncorrected_energy_over_this_in_hse06_ev": 0.67, "unpaired_electrons": 3}], "unpaired_electrons_tried_in_either_method": [1, 3, 5], "starts": {"HSE06": 2, "r²SCAN": 15}, "largest_force_ev_per_angstrom": 0.019, "relaxed_positions_of_atoms_that_moved_over_0.15_angstrom": {"Nb5": [4.83, 7.53, 5.54], "Nb10": [6.04, 6.21, 10.15], "Nb11": [9.21, 4.14, 4.29], "Nb17": [4.97, 6.31, 2.57], "Nb18": [8.07, 8.69, 9.65], "Nb20": [8.82, 1.55, 2.15], "Nb23": [3.15, 1.43, 0.39], "Nb24": [9.37, 5.99, 8.16], "Nb25": [3.53, 6.88, 8.52], "Nb28": [5.51, 3.21, 1.11], "O32": [4.28, 7.82, 3.85], "O33": [10.88, 6.01, 12.26], "O34": [8.31, 5.76, 3.86], "O43": [5.04, 5.63, 8.64], "O46": [2.06, 5.73, 11.26], "O47": [7.78, 6.6, 9.36], "O50": [5.36, 2.26, 3.2], "O53": [3.88, 11.06, 12.05], "O54": [4.89, 10.28, 9.43], "O56": [3.25, 6.67, 6.48], "O57": [9.55, 3.28, 2.75], "O63": [4.02, 6.95, 10.36], "O70": [10.59, 6.02, 9.59], "O71": [6.65, 7.28, 5.6], "O73": [4.9, 5.59, 4.5], "O74": [9.41, 8.12, 8.39], "O75": [6.31, 8.16, 10.43], "O78": [1.84, 5.95, 8.42], "O82": [5.63, 2.33, 8.66], "O83": [5.84, 5.96, 12.02], "O87": [3.69, 3.23, 1.25], "O91": [5.97, 4.54, 2.7], "O94": [2.69, 8.97, 11.16], "O96": [8.86, 6.36, 6.42], "O104": [7.4, 2.44, 1.48]}}, {"charge": "−3", "unpaired_electrons": 0, "carriers": "on or beside the defect", "lowest_of_the_charges_tried_at_fermi_levels": "above 3.75 eV", "formation_energy_in_r2scan_ev": 14.85, "correction_included_in_hse06_ev": 0.31, "bonds_of_the_added_Ru": "O at 1.94, O at 2.01, O at 2.03, O at 2.05, O at 2.06, O at 2.16 Å", "other_minima": [{"uncorrected_energy_over_this_in_hse06_ev": 0.15, "unpaired_electrons": 2, "carriers": "some trapped elsewhere in the film"}, {"uncorrected_energy_over_this_in_hse06_ev": 0.19, "unpaired_electrons": 0}, {"uncorrected_energy_over_this_in_hse06_ev": 0.54, "unpaired_electrons": 4, "carriers": "some trapped elsewhere in the film"}], "unpaired_electrons_tried_in_either_method": [0, 2, 4], "starts": {"HSE06": 5, "r²SCAN": 18}, "largest_force_ev_per_angstrom": 0.044, "relaxed_positions_of_atoms_that_moved_over_0.15_angstrom": {"Nb1": [6.51, 9.41, 2.33], "Nb2": [5.37, 9.91, 7.86], "Nb5": [4.91, 7.41, 5.83], "Nb6": [8.25, 1.32, 5.99], "Nb7": [1.32, 9.52, 9.67], "Nb8": [3.07, 7.48, 12.13], "Nb15": [4.4, 2.44, 7.15], "Nb16": [7.22, 2.83, 9.32], "Nb17": [4.73, 6.34, 2.87], "Nb20": [8.79, 1.59, 2.33], "Nb23": [3.23, 1.55, 0.31], "O32": [4.05, 7.64, 4.22], "O39": [3.72, 7.86, 1.78], "O46": [2.38, 6.23, 10.59], "O47": [7.68, 6.59, 8.89], "O50": [5.66, 2.0, 3.54], "O53": [4.06, 11.23, 12.18], "O57": [9.29, 3.33, 2.94], "O60": [4.06, 11.32, 7.2], "O72": [7.96, 1.94, 7.7], "O75": [6.81, 8.09, 10.52], "O79": [6.43, 0.71, 5.93], "O80": [7.0, 4.55, 10.41], "O82": [5.58, 2.11, 8.57], "O85": [6.18, 7.4, 2.51], "O87": [3.99, 2.93, 1.52], "O88": [3.11, 5.57, 2.08], "O92": [1.77, 1.39, 1.62], "O94": [2.43, 9.19, 11.17], "O97": [5.2, 1.98, -0.33], "O101": [6.31, 10.02, 12.09], "O102": [7.78, 8.84, 3.92], "Ru105": [4.46, 9.51, 11.37]}}], "notes_on_the_results": {"warnings": ["A later check found that this learned potential's quench tends to leave Nb₂O₅ too open. We haven't tested how that affects the defects."]}}